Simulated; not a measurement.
{"material": "amorphous SiO₂/largely crystalline HfO₂ with an oxide layer of 75% Y and 25% Lu", "family": "dipole layers between amorphous silica and largely crystalline hafnia", "design": {"dopant": "Y", "codopant": "Lu", "share": 25}, "added_cations_1e14_per_cm2": {"Lu": 1.81, "Y": 5.44}, "method": "Learned potentials made this structure. NEP89 quenched the two films, and PET-MAD relaxed them, and then, with every mass set to 25 u, melted the middle of the stack at 5000 K, held it at 3200 K for 4.5 ps, cooled it to 1400 K in 9 ps and then to 100 K, and relaxed it. r²SCAN at 500 eV (PAW, Γ point, dipole correction) then relaxed it for up to 12 steps, towards 0.12 eV/Å. Atoms tagged 0 stayed where the potentials put them, and those tagged 2 moved as one body. The undoped stacks' and crystalline oxides' values were calculated beforehand in the DFT code, with the same PAW files. A threshold shift is the vacuum step of a blank, which is the same stack with a layer of HfO₂, less this stack's.", "check_against_measurements": "This method missed its check: for six elements, differences between mean shifts were 0.32 V off, where 0.25 was allowed and predicting no change gives 0.44. That supports a large change's direction, and not its size. The other quantities are unchecked. No measured shift was compared for Lu. Measured with Y alone, in other stacks: −0.14 V for 0.1 nm of its oxide, and −0.22 V for 0.7 nm (Zheng et al., IEEE Transactions on Electron Devices, 2022).", "limits": "There is no silicon channel, gate metal or fixed charge, and the layer was put at the interface by hand. The potentials have no explicit long-range electrostatics. PET-MAD's energies favour large dipoles more than r²SCAN's do, so it probably exaggerates differences between layers. The slab's free faces can set its gap. The melt's height is fixed by an assumed volume for each oxide, which the added thickness mostly repeats.", "note": "This is one small glass. Its step scatters from glass to glass by 0.6 to 1.2 V, depending on the layer, so only the mean of many is a prediction. A state's shares are as the DFT code divides it among the atoms, and another division would give other shares.", "zero_of_the_shifts": "The blank only adds HfO₂ to HfO₂, which should shift nothing, yet its vacuum step lies 0.26 ± 0.05 V from that of the stack with no layer, for an unknown cause. So the zero of these shifts is unsure by about that much, and those from the blank were mostly more negative than the measured ones.", "threshold_shift_of_all_cells_V": {"mean": -0.288, "standard_error": 0.077, "cells": 128, "mean_from_the_stack_with_no_layer": -0.024}, "r2SCAN": {"vacuum_step_hafnia_less_silica_eV": -0.235, "slab_gap_eV": 4.506, "highest_filled_state_shares": {"O": 0.95, "Si": 0.0, "Hf": 0.05, "Y": 0.0, "Lu": 0.0}, "lowest_empty_state_shares": {"O": 0.39, "Si": 0.0, "Hf": 0.57, "Y": 0.04, "Lu": 0.0}, "threshold_shift_V": -0.219, "largest_force_left_eV_per_angstrom": 0.118, "dopants": {"Lu": {"effective_coordination_number": 5.73, "oxygen_bond_angstrom": 2.256, "share_of_its_oxygens_on_Si": 0.67, "share_of_its_oxygens_on_Hf": 0.5}, "Y": {"effective_coordination_number": 5.72, "oxygen_bond_angstrom": 2.285, "share_of_its_oxygens_on_Si": 0.5, "share_of_its_oxygens_on_Hf": 0.58}}, "Si_O_Si_bridges": 40, "oxygens_on_one_Si": 16, "O_O_bonds": 0}, "structure_from_the_learned_potentials": {"cell_angstrom": [10.5, 10.5, 29.0], "elements": "O O Si Si Si O O O Si O O Si O O Si O Si O Si Si O O O O O Si O Si O O O O Si O Si Si O O Si O O O O Si O O O O O O Si O O Si O O O O O O Si O Si O Si Si O O O Si Si O O O O O O O Hf O O Hf O Hf O Hf Hf O Hf O Hf Hf O O Hf O O O Hf O O O O O O Hf O O Hf O O Hf O O Hf O Hf O Hf O Hf Hf Hf O Hf O Hf O O O Hf O O O O O O O O O Hf O O Hf O Y O Y O O Y O O O Lu Y O O O Lu Y Y O O", "tags": "11100011100110011011101000011110000000100010011110101111001111101011100022111121112122111221121122212221122111211111211112212211121212112211111211111111111111111111", "positions_angstrom": [[8.638, 1.602, 15.646], [9.424, 0.756, 10.584], [1.458, 7.842, 10.17], [5.177, 0.056, 6.746], [10.236, 8.836, 7.132], [8.065, 0.122, 8.445], [2.581, 7.706, 13.825], [3.75, 0.512, 10.097], [6.474, 0.489, 12.277], [1.141, 4.42, 7.525], [4.697, 5.555, 5.565], [3.312, 7.021, 12.57], [0.036, 0.056, 12.867], [2.021, 5.082, 5.16], [1.091, 3.98, 5.959], [4.784, 8.936, 14.806], [7.761, 0.774, 16.826], [6.965, 6.523, 6.708], [9.021, 10.05, 9.588], [4.728, 4.05, 9.221], [1.309, 6.496, 9.274], [5.476, 10.496, 8.309], [8.408, 6.712, 9.188], [4.266, 1.364, 6.346], [8.49, 2.088, 6.716], [3.159, 6.142, 5.691], [2.283, 10.496, 5.375], [5.201, 0.939, 9.57], [3.18, 5.361, 12.486], [2.039, 9.172, 9.426], [7.589, 1.432, 12.997], [9.384, 10.019, 6.336], [2.674, 8.983, 5.889], [4.204, 9.258, 6.466], [2.622, 1.268, 6.359], [8.585, 3.684, 6.372], [8.774, 4.814, 7.553], [2.877, 6.382, 7.278], [2.292, 0.285, 9.44], [6.706, 0.15, 6.139], [2.934, 7.616, 5.007], [1.292, 8.655, 6.72], [1.382, 0.956, 10.59], [8.154, 0.487, 6.867], [1.854, 2.555, 5.78], [8.253, 8.929, 10.472], [3.174, 4.522, 9.108], [4.966, 0.77, 12.781], [5.044, 4.344, 10.836], [9.471, 7.399, 6.939], [4.473, 4.312, 12.369], [7.084, 4.106, 5.781], [10.487, 7.811, 10.863], [0.136, 1.177, 11.63], [6.356, 0.689, 10.679], [5.632, 4.408, 13.479], [10.009, 3.853, 5.526], [5.543, 4.683, 7.929], [8.874, 0.264, 17.9], [5.231, 2.187, 14.953], [8.905, 7.443, 10.555], [8.404, 6.6, 11.853], [4.16, 1.728, 13.798], [2.164, 1.002, 7.919], [9.105, 6.368, 13.342], [2.068, 5.464, 8.341], [0.232, 2.629, 12.312], [5.094, 2.484, 9.102], [3.556, 2.989, 12.897], [8.352, 6.4, 7.571], [6.032, 5.204, 6.455], [10.206, 9.215, 8.712], [9.355, 3.311, 22.348], [1.849, 10.172, 21.73], [0.791, 10.185, 18.401], [0.144, 5.985, 13.194], [3.198, 8.235, 20.117], [10.2, 6.551, 16.18], [3.292, 8.572, 22.178], [2.813, 5.233, 15.278], [6.167, 6.622, 15.472], [0.034, 8.27, 17.057], [9.933, 8.656, 23.993], [5.931, 3.695, 21.198], [1.88, 1.577, 23.655], [3.06, 1.535, 21.992], [4.312, 6.597, 19.377], [4.991, 5.634, 21.132], [6.183, 7.93, 13.918], [4.109, 3.354, 22.144], [8.666, 1.393, 22.144], [9.726, 10.148, 19.699], [10.162, 5.054, 20.552], [6.79, 4.728, 22.889], [5.884, 10.26, 21.116], [0.824, 5.013, 18.428], [9.746, 7.006, 22.107], [7.192, 7.718, 23.92], [5.917, 6.592, 22.968], [1.994, 8.98, 16.269], [9.86, 10.147, 21.853], [1.484, 3.528, 21.855], [1.96, 8.623, 23.808], [4.563, 0.597, 19.833], [8.427, 5.156, 14.233], [0.606, 6.898, 23.568], [1.703, 6.787, 21.87], [6.669, 1.694, 17.56], [7.854, 7.398, 19.249], [10.019, 8.017, 19.375], [1.872, 5.003, 23.878], [7.504, 3.608, 18.38], [0.796, 3.279, 15.528], [1.49, 2.625, 18.081], [0.442, 3.272, 19.755], [3.318, 0.679, 17.489], [8.699, 5.215, 22.109], [5.401, 3.389, 19.249], [3.7, 2.179, 18.732], [7.962, 5.632, 18.174], [0.952, 6.476, 19.843], [3.003, 5.148, 22.169], [0.492, 3.36, 23.549], [3.639, 3.359, 17.069], [8.362, 8.515, 22.515], [9.875, 1.395, 23.836], [2.757, 9.424, 18.408], [7.68, 4.225, 20.368], [4.36, 8.807, 17.475], [7.359, 10.308, 22.512], [8.142, 6.222, 16.198], [9.896, 5.186, 23.889], [2.33, 2.043, 20.189], [5.376, 8.363, 21.731], [7.501, 6.876, 21.395], [1.734, 7.51, 18.152], [3.921, 6.739, 23.23], [4.287, 10.496, 22.416], [2.703, 5.385, 20.115], [6.718, 1.828, 21.408], [1.867, 4.314, 16.855], [9.762, 1.596, 20.376], [9.373, 2.985, 18.252], [0.667, 10.245, 23.442], [2.621, 7.605, 11.256], [3.497, 7.408, 15.989], [3.007, 0.85, 14.498], [1.641, 9.667, 14.224], [6.956, 9.54, 12.863], [7.127, 4.178, 16.35], [4.95, 4.535, 15.852], [7.066, 10.155, 15.869], [7.838, 9.371, 20.184], [8.392, 7.981, 17.307], [8.697, 10.224, 14.149], [7.453, 3.179, 14.335], [5.979, 7.549, 19.1], [4.145, 5.898, 17.545], [4.922, 7.2, 12.606], [4.908, 0.032, 16.19], [1.276, 4.182, 13.534], [0.127, 1.479, 16.84], [10.268, 9.804, 15.57], [8.448, 7.681, 14.198]]}, "structure_after_r2SCAN": {"cell_angstrom": [10.5, 10.5, 29.0], "elements": "O O Si Si Si O O O Si O O Si O O Si O Si O Si Si O O O O O Si O Si O O O O Si O Si Si O O Si O O O O Si O O O O O O Si O O Si O O O O O O Si O Si O Si Si O O O Si Si O O O O O O O Hf O O Hf O Hf O Hf Hf O Hf O Hf Hf O O Hf O O O Hf O O O O O O Hf O O Hf O O Hf O O Hf O Hf O Hf O Hf Hf Hf O Hf O Hf O O O Hf O O O O O O O O O Hf O O Hf O Y O Y O O Y O O O Lu Y O O O Lu Y Y O O", "tags": "11100011100110011011101000011110000000100010011110101111001111101011100022111121112122111221121122212221122111211111211112212211121212112211111211111111111111111111", "positions_angstrom": [[8.632, 1.621, 15.499], [9.446, 0.806, 10.518], [1.446, 7.857, 10.104], [5.177, 0.056, 6.746], [10.236, 8.836, 7.132], [8.065, 0.122, 8.445], [2.596, 7.733, 13.677], [3.761, 0.467, 10.1], [6.489, 0.531, 12.196], [1.141, 4.42, 7.525], [4.697, 5.555, 5.565], [3.345, 7.05, 12.438], [0.064, 0.133, 12.78], [2.021, 5.082, 5.16], [1.091, 3.98, 5.959], [4.772, 8.972, 14.651], [7.752, 0.791, 16.665], [6.965, 6.523, 6.708], [9.034, 10.07, 9.577], [4.718, 4.055, 9.198], [1.256, 6.51, 9.213], [5.476, 10.496, 8.309], [8.388, 6.738, 9.165], [4.266, 1.364, 6.346], [8.49, 2.088, 6.716], [3.159, 6.142, 5.691], [2.283, 10.496, 5.375], [5.182, 0.953, 9.551], [3.213, 5.395, 12.361], [2.02, 9.198, 9.378], [7.61, 1.466, 12.896], [9.384, 10.019, 6.336], [2.674, 8.983, 5.889], [4.204, 9.258, 6.466], [2.622, 1.268, 6.359], [8.585, 3.684, 6.372], [8.774, 4.814, 7.553], [2.877, 6.382, 7.278], [2.301, 0.296, 9.431], [6.706, 0.15, 6.139], [2.934, 7.616, 5.007], [1.292, 8.655, 6.72], [1.408, 1.014, 10.552], [8.154, 0.487, 6.867], [1.854, 2.555, 5.78], [8.269, 8.955, 10.461], [3.166, 4.545, 9.123], [4.977, 0.81, 12.675], [5.105, 4.36, 10.771], [9.471, 7.399, 6.939], [4.501, 4.349, 12.287], [7.084, 4.106, 5.781], [10.494, 7.835, 10.839], [0.146, 1.252, 11.562], [6.388, 0.757, 10.602], [5.649, 4.469, 13.395], [10.009, 3.853, 5.526], [5.543, 4.683, 7.929], [8.865, 0.259, 17.72], [5.254, 2.231, 14.826], [8.91, 7.465, 10.521], [8.394, 6.593, 11.779], [4.176, 1.769, 13.691], [2.164, 1.002, 7.919], [9.115, 6.408, 13.257], [2.068, 5.464, 8.341], [0.219, 2.718, 12.198], [5.0, 2.477, 9.051], [3.583, 3.025, 12.785], [8.352, 6.4, 7.571], [6.032, 5.204, 6.455], [10.206, 9.215, 8.712], [9.329, 3.317, 22.16], [1.824, 10.178, 21.542], [0.772, 10.208, 18.239], [0.158, 6.06, 13.089], [3.175, 8.24, 19.928], [10.187, 6.574, 16.018], [3.266, 8.578, 21.99], [2.789, 5.249, 15.108], [6.154, 6.652, 15.337], [0.006, 8.294, 16.893], [9.908, 8.661, 23.805], [5.904, 3.702, 21.023], [1.854, 1.583, 23.466], [3.035, 1.541, 21.804], [4.284, 6.596, 19.209], [4.969, 5.644, 20.95], [6.183, 7.965, 13.801], [4.083, 3.36, 21.956], [8.641, 1.398, 21.956], [9.706, 10.159, 19.523], [10.142, 5.062, 20.381], [6.765, 4.734, 22.701], [5.866, 10.284, 20.939], [0.785, 5.031, 18.258], [9.72, 7.011, 21.919], [7.167, 7.724, 23.732], [5.891, 6.598, 22.78], [2.0, 9.008, 16.116], [9.834, 10.153, 21.665], [1.459, 3.533, 21.667], [1.935, 8.629, 23.62], [4.548, 0.675, 19.682], [8.451, 5.191, 14.131], [0.581, 6.904, 23.38], [1.678, 6.793, 21.682], [6.65, 1.699, 17.395], [7.824, 7.42, 19.086], [9.987, 8.038, 19.202], [1.847, 5.008, 23.69], [7.49, 3.628, 18.23], [0.767, 3.309, 15.353], [1.472, 2.657, 17.9], [0.417, 3.287, 19.588], [3.3, 0.7, 17.336], [8.674, 5.221, 21.921], [5.382, 3.442, 19.063], [3.664, 2.215, 18.555], [7.964, 5.646, 18.038], [0.909, 6.488, 19.664], [2.978, 5.154, 21.981], [0.466, 3.366, 23.361], [3.602, 3.377, 16.884], [8.337, 8.521, 22.326], [9.85, 1.401, 23.648], [2.725, 9.436, 18.23], [7.664, 4.226, 20.2], [4.344, 8.829, 17.32], [7.334, 10.314, 22.324], [8.127, 6.241, 16.073], [9.87, 5.192, 23.701], [2.293, 2.058, 20.001], [5.351, 8.369, 21.543], [7.477, 6.892, 21.195], [1.696, 7.528, 17.971], [3.896, 6.744, 23.042], [4.262, 10.502, 22.228], [2.674, 5.391, 19.926], [6.693, 1.835, 21.215], [1.833, 4.34, 16.686], [9.751, 1.609, 20.197], [9.35, 2.994, 18.078], [0.642, 10.251, 23.254], [2.664, 7.602, 11.11], [3.494, 7.426, 15.831], [3.022, 0.895, 14.384], [1.674, 9.702, 14.095], [6.952, 9.573, 12.752], [7.115, 4.208, 16.211], [4.94, 4.556, 15.727], [7.067, 10.171, 15.702], [7.8, 9.402, 19.982], [8.372, 8.0, 17.137], [8.714, 10.238, 14.021], [7.466, 3.221, 14.221], [5.957, 7.526, 18.903], [4.105, 5.912, 17.373], [4.95, 7.246, 12.463], [4.906, 0.056, 16.05], [1.285, 4.26, 13.408], [0.116, 1.502, 16.68], [10.281, 9.827, 15.42], [8.452, 7.734, 14.076]]}, "run_times": ["melt and quench of 2 cells with the learned potential PET-MAD, 64 runs (164 atoms): 2,551 to 5,134 s each on 4 vCPUs (AMD EPYC, Intel Xeon).", "r²SCAN relaxation, 128 runs (164 atoms): 140 to 786 s each on 16 vCPUs (AMD EPYC, Intel Xeon).", "HSE06 single point, 4 runs (164 atoms): 558 to 772 s each on 16 vCPUs (AMD EPYC)."]}